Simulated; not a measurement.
{"formula": "GeS", "space_group": "Pnma", "property": "relaxed structure and ground state", "method": {"name": "r²SCANh", "program": "dft", "in_general": "The crystal is relaxed with density functional theory in a plane-wave PAW code, using r²SCANh, a hybrid of r²SCAN with a tenth of exact exchange, with spin. DFT starts from a learned potential's guess (PET-MAD or PET-OMat) where that lies near the starting structure, and from the starting structure too where the guess goes far. A few collinear magnetic orders are tried wherever a moment survives, and the relaxation keeps the starting symmetry unless such an order lowers it. All this is at 0 K, for perfectly ordered crystals, without zero-point energy, spin–orbit coupling, a Hubbard U or long-range dispersion forces. Here r²SCAN relaxes each crystal first and searches its magnetic orders. r²SCANh then relaxes it again on a coarser k-mesh, and its energy is corrected to the usual mesh by the change that r²SCAN shows between the two. That leaves an error of about 2 meV per atom in an insulator, and up to 20 in a metal. Where both functionals give a crystal no moments and a gap of over 0.15 eV, and r²SCAN shows that the coarser mesh displaces its structure, that is corrected in the same way."}, "structure": {"cell": {"a": 10.894, "b": 3.575, "c": 4.556}, "sites": [["Ge", "4c", 0.1296, 0.25, 0.1355], ["S", "4c", 0.3436, 0.25, 0.9853]], "relaxed_in": "r²SCANh", "starting_structure": "a measured one from the Crystallography Open Database", "before_relaxation": {"space_group": "Pnma", "cell": {"a": 10.47, "b": 3.641, "c": 4.297}, "sites": [["Ge", "4c", 0.122, 0.25, 0.127], ["S", "4c", 0.3491, 0.25, 0.9989]]}}, "values": {"volume_Å3_per_atom": 22.18, "density_g_per_cm3": 3.92, "formation_energy_eV_per_atom": -0.249, "band_gap_eV": 1.79, "least_direct_gap_eV": 1.79, "magnetic_order": "none"}, "measured": ["Measured at an unlisted temperature: a = 10.470 Å, b = 3.641 Å and c = 4.297 Å (Bissert and Hesse, Acta Crystallographica B 34, 1322, 1978; COD 2107064). The relaxed volume is 8.3% larger. In the measured cell, the relaxed fractional coordinates put every atom within 0.09 Å of its measured place."], "notes_on_the_results": {"notes": ["Relaxed GeS: space group Pnma, 8 atoms in the primitive cell, 22.18 Å³ per atom, 3.92 g/cm³", "Neighbours: Ge has 3 S (2 at 2.41 and 1 at 2.43 Å) [GeS₃ trigonal pyramid]. S has 3 Ge (2 at 2.41 and 1 at 2.43 Å). The shortest Ge–Ge distance is 3.56 Å.", "The strongest bonds, judged by their lengths, form layers, and the shortest contact between those is Ge–Ge at 3.56 Å.", "Formation energy: −0.249 eV per atom, from Ge (space group Fd-3m) and orthorhombic S₈ (space group Fddd).", "Magnetism: no moments.", "r²SCAN had relaxed the crystal to 22.11 Å³ per atom.", "Band gap (r²SCANh): 1.79 eV, direct, at Γ. On this structure r²SCAN's gap is 1.32 eV, and direct."]}, "run_times": {"this_calculation": ["r²SCAN single point, 3 runs (8 atoms): from 8 s (256 k-points) to 10 s (60 k-points, spin-polarised) on 4 vCPUs (Intel Xeon), summing to 26 s.", "r²SCAN relaxation (8 atoms, 60 k-points, 8 steps): 24 s on 4 vCPUs (Intel Xeon).", "r²SCAN relaxation (8 atoms, 216 k-points, 6 steps): 14 s on 16 vCPUs (Intel Xeon).", "r²SCANh relaxation (8 atoms, 32 k-points, 5 steps): 74 s on 16 vCPUs (Intel Xeon).", "r²SCAN single point with band energies, 2 runs (8 atoms, 60 k-points): 4 s (bands at 4 k-points) and 9 s (bands at 94 k-points) on 4 vCPUs (Intel Xeon).", "r²SCANh single point with band energies (8 atoms, 96 k-points, bands at 2 k-points): 35 s on 16 vCPUs (Intel Xeon).", "Together these used 37 vCPU-minutes."]}}